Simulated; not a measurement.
{"formula": "Sr5Bi2O2", "space_group": "P4/mmm", "property": "electronic permittivity and Born charges", "method": {"name": "HSE06 perturbation theory, with the ions held, on the structure from r²SCAN+rVV10", "program": "dft", "known_error": "In our tests of HSE06 on 19 crystals without moments, the electronic permittivity was typically 2% from the measured one, and at worst 35% too low."}, "notes": ["The indices and the reflectance, at normal incidence, hold well below the gap and above the vibrations, and the polarisability is by Clausius and Mossotti's relation. A single permittivity is a mean over directions, and the single index and the reflectance follow from the mean electronic permittivity. The principal indices are listed lowest first, and the birefringence is their spread.", "Tensors have x along a and y in the plane of a and b, and a Born tensor is that of the atom at its site's listed position, with a row for each direction of the field. An element's sites are numbered in the structure's order.", "The structure's stability wasn't tested in HSE06.", "The remaining notes are on the crystal's structure and ground state.", "The ground state's two gaps alone don't show whether spin–orbit coupling has inverted the bands.", "Without spin–orbit coupling, the gap in r²SCAN+rVV10 of a compound of Pb, Bi or Po can be far wider than the real one, as it is in PbTe and Bi₂Te₃.", "With spin–orbit coupling a gap in r²SCAN+rVV10 is usually too narrow, unless the bands are inverted, so it needn't be nearer the real one than the gap without."], "caution": "Some of these results are doubtful; see the notes after them.", "values": {"electronic_permittivity": 7.3, "refractive_index": 2.7, "principal_refractive_indices": [2.626, 2.626, 2.847], "birefringence": 0.221, "reflectance_below_the_gap": 0.211, "electronic_polarisability_Å3_per_formula_unit": 41.5, "electronic_permittivity_tensor": [[6.89, 0, 0], [0, 6.89, 0], [0, 0, 8.11]], "born_charges_e": [{"site": "Sr1", "mean": 2.26, "tensor": [[2.51, 0, 0], [0, 2.51, 0], [0, 0, 1.77]]}, {"site": "Sr2", "mean": 2.36, "tensor": [[2.5, 0, 0], [0, 2.03, 0], [0, 0, 2.54]]}, {"site": "Bi1", "mean": -3.05, "tensor": [[-2.97, 0, 0], [0, -2.97, 0], [0, 0, -3.19]]}, {"site": "Bi2", "mean": -2.75, "tensor": [[-2.27, 0, 0], [0, -2.27, 0], [0, 0, -3.71]]}, {"site": "O", "mean": -2.95, "tensor": [[-3.17, 0, 0], [0, -3.17, 0], [0, 0, -2.51]]}]}, "structure": {"cell": {"a": 5.063, "c": 10.015}, "sites": [["Sr", "1a", 0, 0, 0], ["Sr", "4i", 0, 0.5, 0.2794], ["Bi", "1c", 0.5, 0.5, 0], ["Bi", "1d", 0.5, 0.5, 0.5], ["O", "2g", 0, 0, 0.2404]], "relaxed_in": "r²SCAN+rVV10", "starting_structure": "a calculated one from the Alexandria database"}, "ground_state": {"method": "r²SCAN+rVV10", "program": "dft", "energy_above_hull_meV_per_atom": 61, "magnetic_order": "none"}, "notes_on_the_results": {"notes": ["Where the gap without exact exchange is narrow or closed, as it is here, HSE06's electronic permittivity can be far off.", "Spin–orbit coupling more than halves the gap in r²SCAN+rVV10, so these values, which leave it out, may be far off."]}, "run_times": {"this_property": ["HSE06 single point (9 atoms, 36 k-points): 16 s on 16 vCPUs (AMD EPYC).", "HSE06 DFPT permittivity and Born charges with their ground state (9 atoms, 36 k-points, 1,568-point k-mesh for the field's response in a reduced basis, 3,240-point k-mesh for the sum of the electric susceptibility, 18-point k-mesh for the exact exchange in that response): 19 min on 32 vCPUs (AMD EPYC).", "Together these used 10 vCPU-hours."]}}